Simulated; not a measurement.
{"formula": "La3YIn12", "space_group": "P4/mmm", "property": "orbital make-up of the electronic states", "method": {"name": "r²SCAN, with Löwdin's projections of the states", "program": "our DFT code", "known_error": "In our tests on 61 crystals, our DFT code and VASP agreed within 0.05 eV on a centre and 1 point on a share nine times in ten, but another choice of orbitals often changes a share by 10 to 60% of itself, and typically moves a centre by 0.1 eV, or by 0.3 for an early metal's d and 0.7 for a metal's p."}, "notes": ["Our DFT code projects the states on free atoms' orbitals, made orthogonal by Löwdin's method, and our own script averages over energy, so counts and shares are approximate.", "A shell's centre is the mean energy of the middle 80% of its filled states, over all its element's atoms, and its marks are the means around their 10% and 90% points. Its count includes its share of the bonds, so a formally empty shell has one too.", "Energies are from the Fermi level, and states are counted down to −12 eV, or −17 for La 5d, Y 4d, In 5s and In 5p. A shell may have gaps between its marks, so its centre is a mean and needn't be a level. Weight in a distant band can pull a mark far out, and the centre too.", "Densities of states are of both spins, and are converged to about 5%, except beside narrow peaks and in dips. Those at the Fermi level are averaged over about 0.1 eV, so beside a steep edge they take in its tail.", "The rest of the states lies in shells that aren't named, such as most elements' outer s, or in no orbital, as between the atoms. Most metals' empty p shells aren't projected on, so their neighbours' counts and shares take in part of that weight.", "The d shells of La and Y are wide enough to take in part of the neighbours' states, so their weight in the filled states and at the Fermi level can be too high.", "The f shell of La is empty in the free atom, so its count is mixed in from other states, and its weight in the filled states and at the Fermi level depends much on the projection.", "These states are calculated without spin–orbit coupling, which would split In 5p."], "values": {"filled_shells": {"La 5d": {"electrons_per_atom": 2.5, "centre_eV": -2.07, "lower_mark_eV": -5.6, "upper_mark_eV": -0.4}, "La 4f": {"electrons_per_atom": 0.1, "centre_eV": -1.13, "lower_mark_eV": -3.8, "upper_mark_eV": -0.1}, "Y 4d": {"electrons_per_atom": 2.3, "centre_eV": -2.05, "lower_mark_eV": -5.6, "upper_mark_eV": -0.3}, "In 5s": {"electrons_per_atom": 1.1, "centre_eV": -5.17, "lower_mark_eV": -7.8, "upper_mark_eV": -2.1}, "In 5p": {"electrons_per_atom": 1.8, "centre_eV": -2.61, "lower_mark_eV": -6.6, "upper_mark_eV": -0.6}}, "states_at_the_fermi_level_per_eV_per_atom": 0.54, "mean_states_per_eV_per_atom_in_ranges_from_the_fermi_level": {"−1.5 to 0 eV": 0.61, "−0.3 to 0 eV": 0.53, "0 to 0.3 eV": 0.4, "0 to 1.5 eV": 0.49}, "shares_at_the_fermi_level_percent": {"In 5p": 45, "La 5d": 22, "In 5s": 16, "Y 4d": 8, "La 4f": 5, "the rest": 3}, "states_at_the_fermi_level_per_eV_per_atom_of_its_element": {"La 5d": 0.63, "La 4f": 0.15, "Y 4d": 0.7, "In 5s": 0.11, "In 5p": 0.33}}, "structure": {"cell": {"a": 4.738, "c": 18.887}, "sites": [["La", "1a", 0, 0, 0], ["La", "2g", 0, 0, 0.2548], ["Y", "1b", 0, 0, 0.5], ["In", "1c", 0.5, 0.5, 0], ["In", "1d", 0.5, 0.5, 0.5], ["In", "2h", 0.5, 0.5, 0.2515], ["In", "4i", 0, 0.5, 0.1271], ["In", "4i", 0, 0.5, 0.3806]], "relaxed_in": "r²SCAN", "starting_structure": "a calculated one from the Alexandria database"}, "ground_state": {"method": "r²SCAN", "program": "our DFT code", "energy_above_hull_meV_per_atom": 8, "magnetic_order": "none"}, "notes_on_the_results": {"notes": ["Within 1.5 eV of the Fermi level the density of states, per eV and atom and averaged over about 0.1 eV, is highest (0.86) at −1.20 eV. It stays above half of that from −1.93 to −0.68 eV, which reaches beyond those 1.5 eV. Within 1.5 eV of the Fermi level it is lowest (0.36) at +0.25 eV."]}, "run_times": {"this_property": ["Our DFT code, r²SCAN single point with density of states (16 atoms, 192 k-points, 784-point k-mesh for the density of states): 54 s on 16 vCPUs (AMD EPYC)."]}}